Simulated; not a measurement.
{"material": "amorphous Ta₀.₈Ti₀.₂O₂.₀₆N₀.₂₃ on 4H-SiC", "family": "amorphous insulators on GaN and silicon carbide", "design": {"channel": "4H-SiC", "host": "Ta", "guest": "Ti", "share": 0.2, "nitrogen": 0.1}, "what": "one cell of amorphous Ta₀.₈Ti₀.₂O₂.₀₆N₀.₂₃", "formula": "Ta24Ti6N6O63", "method": "Quenched from the melt with the learned potential PET-MAD, which also gave the vibrations, and relaxed with its cell in r²SCAN (our DFT code). The gap with vibrations is from one snapshot, so its difference from the gap at rest is noisy. A gap is at Γ. It passes over one filled level for every 20 anions, and up to as many empty ones that are spread over fewer than ten atoms. The optical permittivity is from r²SCAN in VASP.", "check_against_measurements": {"summary": "Barriers for holes were compared with 18 photoemission values from three groups, mostly of simple oxides on GaN. A change of insulator within one group's values was 0.63 eV off, against 1.03 eV for predicting no change, but among the metal oxides alone it was hardly better than predicting no change. Barriers for electrons failed the same check (1.6 eV off, no better than no change), and oxynitrides, the interface's own dipole and the other properties are unchecked.", "properties": {"barrier for holes": {"bar": "missed, with an error in a change of 0.63 eV, where 0.5 was allowed and predicting no change gives 1.03", "least_change_taken_as_resolved": "0.65 eV"}}, "failed": {"barrier for electrons": "an error in a change of 1.63 eV, against a bar of 0.50 and 1.60 for predicting no change"}}, "known_limit": "Against 12 measured cases on GaN and SiC, ten of this method's conduction edges were within about 0.8 eV, as often high as low. MgO's was about 3 eV too low, and that of an oxide of Al and Ti 1.5 eV too high. So a change in the barrier for electrons between insulators was no better than predicting none.", "caveats": ["By our own rule, a cell is partly crystallised if its cations' strongest Bragg peak is over half a perfect crystal's. Glassy ones have 0.15 to 0.4 of it, and some lie between.", "The hybrid's gaps of these glasses can miss those of real films by about 2 eV either way. Silica's is 9.9 eV against a measured 8.9 (Afanas'ev and Stesmans, 2000), and MgO's barriers on GaN are 2.3 eV for holes and 0.1 for electrons, against a measured 1.2 and 2.8 (Supardan and colleagues, 2019)."], "quench_ps": 13.8, "partly_crystallised": false, "density_g_cm3": 6.841, "optical_permittivity_zz": 4.633, "gap_ev": {"r2scan": 3.226, "hse06": 4.236, "dielectric_dependent_pbe0": 4.702, "dielectric_dependent_pbe0_with_vibrations": 4.3}, "cations": {"Ta": {"anions_around": 5.667, "median_bond_angstrom": 1.954}, "Ti": {"anions_around": 5.0, "median_bond_angstrom": 1.893}}, "largest_force_left_ev_angstrom": 0.03, "structure_from_learned_potential": {"lattice_angstrom": [[11.162, 0.0, 0.0], [0.0, 11.162, 0.0], [0.0, 0.0, 11.162]], "sites_fractional": [["O", 0.4585, 0.1718, 0.0326], ["O", 0.1063, 0.0413, 0.5289], ["O", 0.6361, 0.7614, 0.2423], ["Ta", 0.2232, 0.4617, 0.3248], ["Ta", 0.7605, 0.5544, 0.5724], ["O", 0.4978, 0.8136, 0.715], ["Ti", 0.1144, 0.1945, 0.426], ["Ta", 0.7233, 0.0373, 0.0832], ["O", 0.057, 0.4847, 0.9957], ["O", 0.0535, 0.7954, 0.5118], ["Ti", 0.0421, 0.1133, 0.1523], ["N", 0.032, 0.0974, 0.3217], ["O", 0.2837, 0.1829, 0.4214], ["Ta", 0.3221, 0.9053, 0.7128], ["O", 0.0354, 0.7137, 0.8908], ["O", 0.9196, 0.5268, 0.4368], ["O", 0.3747, 0.0404, 0.6119], ["O", 0.8416, 0.5944, 0.9143], ["O", 0.2195, 0.765, 0.0986], ["O", 0.4904, 0.4066, 0.0271], ["Ta", 0.3405, 0.076, 0.9754], ["Ta", 0.3362, 0.4779, 0.0324], ["O", 0.6366, 0.4845, 0.2469], ["O", 0.5487, 0.2465, 0.8118], ["O", 0.0519, 0.9466, 0.0846], ["O", 0.4363, 0.6607, 0.3826], ["N", 0.4375, 0.6274, 0.1203], ["O", 0.3123, 0.8074, 0.5732], ["Ta", 0.5854, 0.2838, 0.9697], ["O", 0.7197, 0.3883, 0.9452], ["Ti", 0.0081, 0.9482, 0.4261], ["O", 0.2529, 0.411, 0.5081], ["Ta", 0.7104, 0.2242, 0.4743], ["O", 0.7081, 0.4069, 0.489], ["Ta", 0.943, 0.297, 0.6867], ["Ta", 0.2545, 0.4327, 0.6821], ["Ti", 0.3813, 0.2953, 0.4695], ["O", 0.2619, 0.6127, 0.9527], ["O", 0.1648, 0.9545, 0.7378], ["Ta", 0.0368, 0.6317, 0.5234], ["O", 0.7202, 0.7995, 0.8058], ["O", 0.1153, 0.3354, 0.7474], ["Ti", 0.4926, 0.6467, 0.7377], ["Ta", 0.4877, 0.1493, 0.6735], ["Ta", 0.2181, 0.9116, 0.1903], ["Ta", 0.008, 0.9959, 0.6788], ["O", 0.5349, 0.8392, 0.9611], ["O", 0.9688, 0.1351, 0.7555], ["O", 0.8987, 0.966, 0.5496], ["O", 0.6873, 0.032, 0.9183], ["O", 0.6859, 0.2032, 0.0832], ["O", 0.2482, 0.3375, 0.0633], ["N", 0.8864, 0.6661, 0.6442], ["O", 0.0228, 0.2775, 0.5415], ["O", 0.3715, 0.554, 0.6815], ["O", 0.3832, 0.397, 0.3312], ["Ta", 0.5421, 0.6275, 0.2541], ["Ta", 0.1039, 0.6479, 0.0231], ["O", 0.6141, 0.0353, 0.6891], ["O", 0.2788, 0.4128, 0.8653], ["Ti", 0.4061, 0.8153, 0.438], ["O", 0.8753, 0.0617, 0.1487], ["N", 0.5399, 0.2227, 0.5185], ["O", 0.2072, 0.1618, 0.9055], ["O", 0.3111, 0.8008, 0.8501], ["O", 0.63, 0.5841, 0.671], ["O", 0.9357, 0.8863, 0.7828], ["O", 0.8533, 0.8747, 0.324], ["O", 0.8534, 0.4355, 0.6701], ["O", 0.2238, 0.5319, 0.1685], ["O", 0.3593, 0.29, 0.6541], ["O", 0.0343, 0.2456, 0.0631], ["O", 0.7939, 0.2936, 0.3308], ["O", 0.7185, 0.0692, 0.4031], ["O", 0.3276, 0.8948, 0.3135], ["O", 0.0841, 0.8628, 0.2895], ["O", 0.9811, 0.6995, 0.1361], ["Ta", 0.1313, 0.3123, 0.9302], ["Ta", 0.5979, 0.9204, 0.8198], ["O", 0.7199, 0.6138, 0.4179], ["O", 0.4803, 0.6239, 0.8912], ["O", 0.8013, 0.2135, 0.6107], ["N", 0.4211, 0.0211, 0.8342], ["Ta", 0.8752, 0.7292, 0.7999], ["O", 0.8594, 0.4659, 0.16], ["Ta", 0.3924, 0.7524, 0.9953], ["Ta", 0.9284, 0.857, 0.1666], ["O", 0.2172, 0.079, 0.1428], ["Ta", 0.7895, 0.4616, 0.3218], ["N", 0.5561, 0.876, 0.4538], ["O", 0.1494, 0.5964, 0.3978], ["O", 0.7955, 0.8663, 0.0682], ["O", 0.6131, 0.9905, 0.2011], ["Ta", 0.8694, 0.4494, 0.9876], ["O", 0.1191, 0.3356, 0.3183], ["O", 0.9449, 0.3359, 0.8774], ["O", 0.127, 0.5553, 0.6433], ["Ta", 0.6726, 0.9131, 0.3436], ["O", 0.3541, 0.9244, 0.0604]]}, "structure_after_r2scan": {"lattice_angstrom": [[11.158, 0.083, -0.098], [0.083, 11.386, 0.026], [-0.098, 0.026, 10.934]], "sites_fractional": [["O", 0.461, 0.1733, 0.034], ["O", 0.1105, 0.0378, 0.5332], ["O", 0.6407, 0.7659, 0.2397], ["Ta", 0.2118, 0.4571, 0.3233], ["Ta", 0.7542, 0.5507, 0.5723], ["O", 0.4991, 0.8165, 0.7091], ["Ti", 0.1152, 0.1937, 0.4281], ["Ta", 0.7256, 0.0375, 0.0804], ["O", 0.0549, 0.4855, 0.9928], ["O", 0.0518, 0.7903, 0.5154], ["Ti", 0.0417, 0.1107, 0.1498], ["N", 0.0373, 0.0945, 0.321], ["O", 0.2824, 0.1861, 0.4209], ["Ta", 0.3218, 0.9085, 0.7118], ["O", 0.0348, 0.7081, 0.8913], ["O", 0.908, 0.527, 0.4369], ["O", 0.3694, 0.0423, 0.61], ["O", 0.8384, 0.5943, 0.9118], ["O", 0.2217, 0.7676, 0.0939], ["O", 0.4912, 0.4074, 0.027], ["Ta", 0.3436, 0.0783, 0.9788], ["Ta", 0.3394, 0.4821, 0.0384], ["O", 0.6351, 0.4848, 0.2378], ["O", 0.5501, 0.2427, 0.8109], ["O", 0.054, 0.9457, 0.0834], ["O", 0.4437, 0.6637, 0.3903], ["N", 0.4395, 0.6287, 0.1253], ["O", 0.3116, 0.8116, 0.5707], ["Ta", 0.5869, 0.2858, 0.97], ["O", 0.7193, 0.3883, 0.9425], ["Ti", 0.016, 0.9473, 0.429], ["O", 0.2471, 0.4122, 0.5057], ["Ta", 0.7076, 0.2238, 0.4732], ["O", 0.7026, 0.4041, 0.4872], ["Ta", 0.9407, 0.2948, 0.6914], ["Ta", 0.2539, 0.4332, 0.684], ["Ti", 0.3794, 0.2984, 0.4673], ["O", 0.2656, 0.6131, 0.9521], ["O", 0.1664, 0.9567, 0.7494], ["Ta", 0.0299, 0.631, 0.5253], ["O", 0.7215, 0.7994, 0.8057], ["O", 0.114, 0.34, 0.7494], ["Ti", 0.4859, 0.6513, 0.7347], ["Ta", 0.4859, 0.1461, 0.6724], ["Ta", 0.2206, 0.9118, 0.1853], ["Ta", 0.0085, 0.9966, 0.686], ["O", 0.5385, 0.8384, 0.9631], ["O", 0.9685, 0.1341, 0.7617], ["O", 0.9033, 0.9691, 0.5494], ["O", 0.6896, 0.029, 0.9133], ["O", 0.6896, 0.2015, 0.0811], ["O", 0.2503, 0.3456, 0.0734], ["N", 0.8792, 0.663, 0.6414], ["O", 0.0213, 0.2706, 0.5446], ["O", 0.369, 0.552, 0.6817], ["O", 0.3754, 0.3985, 0.3273], ["Ta", 0.5527, 0.6332, 0.2626], ["Ta", 0.1087, 0.6439, 0.0275], ["O", 0.6104, 0.0334, 0.6853], ["O", 0.2801, 0.4155, 0.8691], ["Ti", 0.4117, 0.8164, 0.4388], ["O", 0.8781, 0.063, 0.1468], ["N", 0.5365, 0.2221, 0.5166], ["O", 0.2148, 0.1708, 0.9053], ["O", 0.3174, 0.7939, 0.8435], ["O", 0.6249, 0.5868, 0.6699], ["O", 0.9373, 0.8827, 0.7824], ["O", 0.8574, 0.876, 0.3249], ["O", 0.8513, 0.4328, 0.669], ["O", 0.2162, 0.5399, 0.1673], ["O", 0.3582, 0.2921, 0.6531], ["O", 0.0412, 0.2452, 0.0658], ["O", 0.7888, 0.29, 0.3283], ["O", 0.7171, 0.07, 0.4049], ["O", 0.3317, 0.8945, 0.312], ["O", 0.0887, 0.8631, 0.291], ["O", 0.9862, 0.7, 0.1391], ["Ta", 0.1353, 0.3166, 0.9357], ["Ta", 0.5973, 0.917, 0.819], ["O", 0.7029, 0.6078, 0.413], ["O", 0.4865, 0.6284, 0.8909], ["O", 0.7981, 0.2146, 0.6149], ["N", 0.4224, 0.0187, 0.8353], ["Ta", 0.8751, 0.7284, 0.8002], ["O", 0.8611, 0.4623, 0.1593], ["Ta", 0.3966, 0.7526, 0.9966], ["Ta", 0.9341, 0.8551, 0.1676], ["O", 0.2203, 0.0758, 0.1361], ["Ta", 0.7842, 0.4557, 0.3202], ["N", 0.5601, 0.8807, 0.4533], ["O", 0.1338, 0.5886, 0.3936], ["O", 0.8008, 0.8695, 0.0661], ["O", 0.6136, 0.9921, 0.1968], ["Ta", 0.869, 0.4506, 0.985], ["O", 0.11, 0.3328, 0.3172], ["O", 0.9438, 0.3331, 0.8795], ["O", 0.1249, 0.555, 0.6448], ["Ta", 0.676, 0.9165, 0.3428], ["O", 0.3568, 0.9226, 0.0589]]}, "run_times": ["r²SCAN and HSE06 on the channel's crystal in our DFT code (8 atoms): 8 s on 16 vCPUs (Intel Xeon).", "melt, quench and vibrations of the glass with PET-MAD, 6 runs (99 atoms): 1,449 to 2,530 s each on 4 vCPUs (AMD EPYC, Intel Xeon).", "r²SCAN relaxation of the glass in our DFT code, 6 runs (99 atoms): 272 to 1,160 s each on 16 vCPUs (AMD EPYC, Intel Xeon).", "levels of the glass in our DFT code, once with HSE06 and twice with dielectric-dependent PBE0, 6 runs (99 atoms): 320 to 517 s each on 16 vCPUs (AMD EPYC, Intel Xeon).", "melt and quench of the insulator on the channel with PET-MAD, 10 runs (278 atoms): 776 to 1,939 s each on 16 vCPUs (AMD EPYC, Intel Xeon).", "r²SCAN relaxation of the stack in our DFT code, 10 runs (374 atoms): 213 to 686 s each on 16 vCPUs (AMD EPYC, Intel Xeon)."]}